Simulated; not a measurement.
{"material": "amorphous SiO₂/largely crystalline HfO₂ with an oxide layer of Mo, at 10.9×10¹⁴ cations/cm²", "family": "thinner and thicker dipole layers between amorphous silica and largely crystalline hafnia", "design": {"dopant": "Mo", "codopant": null, "share": 50, "cations": 12}, "added_cations_1e14_per_cm2": {"Mo": 10.88}, "method": "Learned potentials made this structure. NEP89 quenched the two films, and PET-MAD relaxed them, and then, with every mass set to 25 u, melted the middle of the stack at 5000 K, held it at 3200 K for 4.5 ps, cooled it to 1400 K in 9 ps and then to 100 K, and relaxed it. r²SCAN at 500 eV (PAW, Γ point, dipole correction) then relaxed it for up to 12 steps, towards 0.12 eV/Å. Atoms tagged 0 stayed where the potentials put them, and those tagged 2 moved as one body. The undoped stacks' and crystalline oxides' values were calculated beforehand in the DFT code, with the same PAW files. A threshold shift is the vacuum step of a blank, which is the same stack with a layer of HfO₂, less this stack's. The blank's layer has as many cations as this one. What HSE06 adds to the blank is taken from a blank with eight. No cell was tested for whether bonds still join the silica to the hafnia.", "check_against_measurements": "At this dose the method failed its check. With La, Al and Y, mean shifts from the blank were 0.37 V off, where predicting no shift gives 0.29, though the three came out in the measured order. From the stack with no layer, which wasn't the check's zero, they were 0.20 V off. The measured values were interpolated or scaled from other doses, and the other elements and quantities are unchecked at this one. No measured shift was compared for Mo.", "limits": "There is no silicon channel, gate metal or fixed charge, and the layer was put at the interface by hand. The potentials have no explicit long-range electrostatics. PET-MAD's energies favour large dipoles more than r²SCAN's do, so it probably exaggerates differences between layers. The slab's free faces can set its gap. The melt's height is fixed by an assumed volume for each oxide, which the added thickness mostly repeats.", "note": "This is one small glass. Its step scatters from glass to glass by 0.6 to 1.2 V, depending on the layer, so only the mean of many is a prediction. A state's shares are as the DFT code divides it among the atoms, and another division would give other shares.", "zero_of_the_shifts": "The blank only adds HfO₂ to HfO₂, which should shift nothing, yet its vacuum step lies 0.41 ± 0.05 V from that of the stack with no layer, for an unknown cause. So the zero of these shifts is unsure by about that much, and those from the blank were mostly more negative than the measured ones.", "threshold_shift_of_all_cells_V": {"mean": -0.455, "standard_error": 0.092, "cells": 126, "mean_from_the_stack_with_no_layer": -0.041}, "r2SCAN": {"vacuum_step_hafnia_less_silica_eV": -0.634, "slab_gap_eV": 1.723, "highest_filled_state_shares": {"Si": 0.0, "O": 0.96, "Hf": 0.04, "Mo": 0.0}, "lowest_empty_state_shares": {"Si": 0.02, "O": 0.34, "Hf": 0.0, "Mo": 0.64}, "threshold_shift_V": -0.889, "largest_force_left_eV_per_angstrom": 0.107, "dopants": {"Mo": {"effective_coordination_number": 3.91, "oxygen_bond_angstrom": 1.781, "share_of_its_oxygens_on_Si": 0.17, "share_of_its_oxygens_on_Hf": 0.4}}, "Si_O_Si_bridges": 44, "oxygens_on_one_Si": 8, "O_O_bonds": 0}, "structure_from_the_learned_potentials": {"cell_angstrom": [10.5, 10.5, 33.0], "elements": "Si O O O O O O O O O Si Si O Si O O O O O Si O O Si Si Si O O Si O O O O O Si Si Si Si O O O Si O Si O O Si O Si O O O O O O O Si Si O O Si O Si Si O O Si O O O O O Si Hf Hf O Hf Hf O O O Hf O Hf O O O O O O O O O O O Hf Hf O O O O O O O O O O O Hf O O O Hf O Hf Hf O Hf O O Hf O Hf Hf O O Hf O O Hf O O Hf Hf O Hf O O O Hf O Hf O O Hf Mo O Mo O O O O Mo O O O O Mo O O O O O O O Mo Mo O O Mo Mo O O Mo Mo O O O O O O O Mo Mo O O O O O O O O O", "tags": "010010000000111110100001100110100011110101010110101010110010011000011110111212122212222222211122112221121221121212111212122211122111212111121221111111111111111111111111111111111111111111111111", "positions_angstrom": [[1.001, 0.464, 6.279], [0.56, 8.97, 9.879], [0.733, 9.462, 5.652], [10.414, 1.648, 5.938], [0.739, 1.521, 12.769], [9.079, 9.995, 8.616], [3.467, 5.588, 7.491], [7.79, 6.24, 5.291], [2.524, 7.428, 5.666], [0.857, 7.606, 7.604], [3.625, 1.691, 6.743], [9.263, 5.832, 5.874], [0.299, 9.828, 14.127], [1.676, 8.675, 11.01], [2.352, 9.391, 16.79], [9.741, 4.952, 12.014], [8.247, 6.845, 11.124], [1.061, 4.887, 7.841], [2.192, 10.163, 11.454], [0.24, 6.236, 8.234], [2.949, 3.075, 7.229], [9.174, 3.035, 7.971], [0.988, 7.881, 6.002], [9.197, 5.664, 10.634], [4.359, 8.056, 10.439], [4.939, 6.402, 5.343], [7.831, 2.153, 5.913], [1.465, 1.127, 11.389], [10.485, 6.23, 9.828], [4.55, 7.909, 7.423], [4.978, 3.666, 11.03], [6.599, 3.22, 7.971], [0.977, 0.293, 7.885], [2.572, 4.368, 8.104], [6.007, 2.41, 11.061], [0.083, 10.334, 9.15], [10.405, 8.517, 13.289], [7.355, 9.188, 10.525], [10.41, 6.859, 5.281], [0.182, 0.211, 20.297], [3.802, 6.824, 6.458], [7.408, 2.515, 10.238], [9.294, 2.764, 6.347], [8.296, 4.762, 9.675], [5.089, 1.95, 6.075], [7.886, 8.274, 11.751], [2.923, 4.467, 12.408], [7.906, 3.385, 8.948], [2.582, 2.229, 11.07], [3.947, 0.714, 7.976], [4.672, 8.302, 11.992], [9.305, 6.053, 7.498], [0.291, 1.025, 10.242], [6.349, 5.993, 7.453], [2.787, 7.661, 10.399], [3.339, 3.668, 11.065], [7.565, 9.588, 8.947], [6.233, 4.165, 5.516], [8.794, 0.969, 13.433], [6.339, 5.727, 5.846], [6.504, 0.295, 8.721], [4.956, 0.344, 9.177], [10.34, 0.884, 13.938], [2.498, 0.951, 5.831], [7.126, 8.416, 7.928], [6.422, 2.822, 6.384], [9.533, 4.225, 5.621], [9.831, 8.438, 18.969], [5.441, 7.082, 9.707], [10.431, 4.409, 14.812], [4.443, 9.427, 9.644], [5.906, 7.376, 8.158], [1.673, 8.418, 23.628], [5.786, 7.111, 17.528], [2.047, 8.842, 19.131], [8.848, 7.03, 27.29], [5.468, 3.82, 23.281], [1.844, 8.284, 25.706], [3.588, 9.215, 23.985], [1.847, 0.31, 25.9], [3.597, 9.696, 26.189], [5.346, 8.284, 25.708], [2.354, 5.462, 17.467], [0.1, 5.88, 27.713], [3.596, 3.074, 27.661], [8.847, 5.558, 25.904], [0.097, 8.32, 27.662], [5.345, 3.034, 25.704], [7.093, 3.072, 27.66], [7.096, 8.323, 27.665], [3.598, 0.633, 27.714], [0.985, 6.339, 19.061], [10.32, 7.178, 23.63], [6.705, 10.482, 20.451], [3.597, 4.445, 26.189], [0.097, 9.695, 26.192], [3.077, 4.476, 19.238], [9.211, 8.989, 12.307], [0.097, 3.072, 27.659], [7.096, 0.633, 27.719], [1.847, 3.035, 25.704], [5.457, 5.929, 22.53], [8.494, 8.243, 21.331], [3.598, 5.883, 27.717], [2.683, 2.468, 14.48], [8.846, 8.285, 25.708], [5.349, 0.309, 25.9], [6.999, 6.679, 21.355], [3.708, 10.164, 20.706], [5.346, 5.559, 25.901], [4.957, 9.146, 17.922], [7.096, 9.695, 26.194], [7.224, 4.457, 24.03], [1.848, 7.03, 27.288], [6.595, 0.193, 22.507], [3.656, 8.892, 14.411], [8.89, 8.761, 23.433], [8.846, 0.308, 25.905], [3.672, 4.27, 24.047], [5.347, 1.78, 27.288], [2.101, 3.609, 21.987], [8.847, 1.781, 27.289], [5.346, 7.03, 27.29], [7.095, 5.884, 27.714], [7.843, 7.666, 17.022], [4.923, 7.674, 23.653], [1.55, 8.827, 21.677], [0.097, 0.633, 27.715], [1.848, 1.782, 27.287], [0.115, 4.504, 24.066], [8.936, 5.494, 19.096], [1.906, 5.057, 23.387], [7.095, 4.446, 26.189], [0.114, 9.653, 24.078], [0.098, 4.446, 26.189], [2.997, 6.802, 23.502], [8.858, 5.548, 21.632], [1.863, 0.869, 22.434], [8.831, 9.895, 20.244], [1.85, 5.56, 25.898], [8.942, 5.579, 23.632], [3.593, 8.324, 27.659], [8.846, 3.034, 25.706], [5.246, 9.289, 19.909], [9.497, 5.433, 13.819], [2.892, 5.052, 15.606], [1.866, 10.49, 21.01], [4.651, 3.293, 21.296], [4.78, 6.361, 13.832], [9.93, 7.231, 14.183], [7.57, 7.097, 23.432], [7.012, 1.048, 13.985], [6.969, 7.946, 13.047], [5.551, 8.127, 15.715], [1.083, 7.958, 12.335], [7.994, 10.207, 18.328], [7.47, 4.369, 18.724], [0.337, 3.836, 20.09], [1.198, 3.722, 17.307], [6.2, 7.496, 19.573], [2.529, 1.726, 19.893], [5.613, 8.598, 21.982], [4.326, 0.615, 16.057], [6.832, 1.904, 15.414], [8.549, 9.282, 16.917], [5.195, 7.983, 13.756], [10.366, 9.398, 16.737], [8.57, 0.081, 22.233], [3.408, 3.973, 14.211], [3.988, 9.487, 16.193], [7.963, 10.02, 15.485], [1.209, 7.007, 16.786], [3.059, 3.274, 20.535], [0.874, 8.312, 17.998], [5.061, 3.684, 14.323], [5.915, 10.204, 13.842], [6.365, 5.143, 17.518], [2.842, 4.325, 9.677], [8.832, 3.817, 17.084], [7.333, 2.702, 18.964], [1.014, 5.882, 21.713], [10.249, 2.797, 16.837], [10.448, 5.459, 20.295], [7.898, 5.193, 14.249], [10.425, 1.696, 15.323], [5.034, 1.259, 10.486], [7.057, 9.564, 24.083], [6.456, 2.128, 12.586], [6.027, 1.934, 23.033], [6.705, 4.942, 20.264], [10.093, 1.621, 18.029], [3.938, 6.598, 17.682]]}, "structure_after_r2SCAN": {"cell_angstrom": [10.5, 10.5, 33.0], "elements": "Si O O O O O O O O O Si Si O Si O O O O O Si O O Si Si Si O O Si O O O O O Si Si Si Si O O O Si O Si O O Si O Si O O O O O O O Si Si O O Si O Si Si O O Si O O O O O Si Hf Hf O Hf Hf O O O Hf O Hf O O O O O O O O O O O Hf Hf O O O O O O O O O O O Hf O O O Hf O Hf Hf O Hf O O Hf O Hf Hf O O Hf O O Hf O O Hf Hf O Hf O O O Hf O Hf O O Hf Mo O Mo O O O O Mo O O O O Mo O O O O O O O Mo Mo O O Mo Mo O O Mo Mo O O O O O O O Mo Mo O O O O O O O O O", "tags": "010010000000111110100001100110100011110101010110101010110010011000011110111212122212222222211122112221121221121212111212122211122111212111121221111111111111111111111111111111111111111111111111", "positions_angstrom": [[1.001, 0.464, 6.279], [0.572, 8.961, 9.865], [0.733, 9.462, 5.652], [10.414, 1.648, 5.938], [0.834, 1.478, 12.788], [9.079, 9.995, 8.616], [3.467, 5.588, 7.491], [7.79, 6.24, 5.291], [2.524, 7.428, 5.666], [0.857, 7.606, 7.604], [3.625, 1.691, 6.743], [9.263, 5.832, 5.874], [0.32, 9.782, 14.15], [1.697, 8.669, 10.989], [2.588, 9.282, 16.918], [9.812, 4.894, 11.977], [8.295, 6.816, 11.168], [1.061, 4.887, 7.841], [2.233, 10.151, 11.413], [0.24, 6.236, 8.234], [2.949, 3.075, 7.229], [9.174, 3.035, 7.971], [0.988, 7.881, 6.002], [9.229, 5.64, 10.639], [4.379, 8.078, 10.452], [4.939, 6.402, 5.343], [7.831, 2.153, 5.913], [1.509, 1.114, 11.377], [10.495, 6.242, 9.826], [4.55, 7.909, 7.423], [4.995, 3.636, 11.057], [6.599, 3.22, 7.971], [0.977, 0.293, 7.885], [2.572, 4.368, 8.104], [6.021, 2.376, 11.077], [0.087, 10.332, 9.153], [10.423, 8.491, 13.284], [7.374, 9.161, 10.523], [10.41, 6.859, 5.281], [0.414, 0.018, 20.4], [3.802, 6.824, 6.458], [7.412, 2.511, 10.24], [9.294, 2.764, 6.347], [8.305, 4.76, 9.677], [5.089, 1.95, 6.075], [7.906, 8.252, 11.755], [2.941, 4.489, 12.405], [7.906, 3.385, 8.948], [2.606, 2.231, 11.056], [3.947, 0.714, 7.976], [4.681, 8.415, 11.999], [9.305, 6.053, 7.498], [0.309, 1.015, 10.253], [6.349, 5.993, 7.453], [2.816, 7.646, 10.41], [3.354, 3.673, 11.069], [7.565, 9.588, 8.947], [6.233, 4.165, 5.516], [8.892, 1.045, 13.515], [6.339, 5.727, 5.846], [6.504, 0.295, 8.721], [4.956, 0.342, 9.173], [10.442, 0.86, 13.968], [2.498, 0.951, 5.831], [7.126, 8.416, 7.928], [6.422, 2.822, 6.384], [9.533, 4.225, 5.621], [10.012, 8.279, 19.018], [5.462, 7.1, 9.721], [10.725, 4.395, 14.722], [4.439, 9.419, 9.61], [5.906, 7.376, 8.158], [1.914, 8.072, 23.709], [6.006, 7.058, 17.546], [2.236, 8.705, 19.236], [9.102, 6.701, 27.369], [5.724, 3.539, 23.335], [2.098, 7.955, 25.784], [3.839, 8.885, 24.056], [2.101, -0.02, 25.979], [3.851, 9.367, 26.268], [5.6, 7.955, 25.786], [2.603, 5.374, 17.588], [0.354, 5.551, 27.792], [3.85, 2.744, 27.739], [9.101, 5.228, 25.983], [0.351, 7.991, 27.741], [5.599, 2.705, 25.783], [7.347, 2.743, 27.738], [7.35, 7.994, 27.744], [3.852, 0.304, 27.793], [1.266, 6.184, 19.207], [10.556, 6.877, 23.71], [6.942, 10.252, 20.572], [3.851, 4.116, 26.268], [0.351, 9.366, 26.271], [3.36, 4.247, 19.256], [9.212, 8.988, 12.334], [0.351, 2.743, 27.737], [7.35, 0.304, 27.797], [2.101, 2.706, 25.783], [5.73, 5.649, 22.577], [8.768, 7.998, 21.412], [3.852, 5.553, 27.795], [2.876, 2.55, 14.511], [9.1, 7.955, 25.786], [5.603, -0.02, 25.979], [7.239, 6.468, 21.403], [3.946, 9.92, 20.888], [5.6, 5.23, 25.98], [5.217, 9.093, 17.978], [7.35, 9.366, 26.273], [7.482, 4.145, 24.088], [2.102, 6.7, 27.366], [6.829, -0.092, 22.629], [3.768, 9.027, 14.469], [9.145, 8.463, 23.539], [9.1, -0.021, 25.984], [3.936, 3.948, 24.117], [5.601, 1.451, 27.366], [2.418, 3.374, 21.999], [9.101, 1.452, 27.368], [5.6, 6.701, 27.369], [7.349, 5.554, 27.793], [8.0, 7.783, 17.036], [5.182, 7.379, 23.733], [1.768, 8.636, 21.794], [0.351, 0.304, 27.793], [2.102, 1.453, 27.366], [0.362, 4.207, 24.137], [9.248, 5.256, 19.097], [2.171, 4.724, 23.475], [7.349, 4.117, 26.268], [0.38, 9.337, 24.16], [0.352, 4.117, 26.267], [3.253, 6.47, 23.575], [9.094, 5.286, 21.666], [2.089, 0.713, 22.522], [9.07, 9.707, 20.387], [2.104, 5.231, 25.976], [9.189, 5.259, 23.684], [3.847, 7.994, 27.738], [9.1, 2.705, 25.784], [5.469, 9.104, 19.997], [9.666, 5.358, 13.799], [3.131, 5.091, 15.691], [2.102, 10.29, 21.127], [4.973, 3.063, 21.315], [4.669, 6.433, 13.762], [9.974, 7.187, 14.155], [7.829, 6.796, 23.491], [7.101, 1.08, 14.058], [6.956, 7.926, 13.028], [5.627, 8.034, 15.711], [1.099, 7.96, 12.315], [8.303, 10.23, 18.491], [7.714, 4.28, 18.656], [0.628, 3.624, 20.15], [1.436, 3.678, 17.3], [6.447, 7.354, 19.6], [2.833, 1.477, 19.947], [5.866, 8.311, 22.047], [4.459, 0.632, 16.264], [6.814, 2.02, 15.41], [8.777, 9.369, 17.025], [5.2, 8.026, 13.761], [10.598, 9.374, 16.83], [8.805, -0.178, 22.368], [3.539, 4.077, 14.209], [4.192, 9.486, 16.291], [8.155, 10.235, 15.672], [1.373, 6.89, 16.916], [3.376, 3.038, 20.553], [1.066, 8.222, 18.079], [5.2, 3.81, 14.181], [6.067, 10.183, 14.03], [6.664, 5.148, 17.446], [2.869, 4.327, 9.673], [9.068, 3.761, 16.986], [7.53, 2.61, 18.8], [1.261, 5.607, 21.825], [10.491, 2.738, 16.859], [10.715, 5.238, 20.38], [8.118, 5.003, 14.322], [10.65, 1.642, 15.353], [5.042, 1.235, 10.494], [7.278, 9.232, 24.169], [6.478, 2.017, 12.585], [6.238, 1.642, 23.121], [6.952, 4.805, 20.205], [10.309, 1.613, 18.095], [4.171, 6.525, 17.837]]}, "run_times": ["melt and quench of 2 cells with the learned potential PET-MAD, 64 runs (192 atoms): 2,609 to 7,186 s each on 4 vCPUs (AMD EPYC, Intel Xeon).", "r²SCAN relaxation, 127 runs (192 atoms): 134 to 1,825 s each on 16 vCPUs (AMD EPYC, Intel Xeon).", "HSE06 single point, 4 runs (192 atoms): 673 to 874 s each on 16 vCPUs (AMD EPYC)."]}